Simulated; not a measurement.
{"formula": "NaSmTe2", "space_group": "R-3m", "property": "relaxed structure and formation energy", "method": {"name": "r²SCAN+rVV10", "program": "our DFT code", "known_error": "On compounds with a large volume per atom in our tests, it missed measured formation enthalpies by 0.06 eV per atom and volumes by 1.7% on average. Its competing phases and elements may have used one too. Put on one zero, their energies agreed within 0.13 meV per atom in nine of ten, but about one magnetic run in fifty ended in another state."}, "notes": ["A learned potential took the relaxation's first steps, and DFT finished it. No distortion of lower symmetry was looked for, except any that an order of spins or orbitals brings, so the crystal may be unstable against one.", "The values with spin–orbit coupling rest on a further run, with no atom moved. All the others leave it out. In our tests on six compounds, our DFT code and VASP differed by 0.01 eV per atom on average in the coupling's effect on the formation energy.", "The hull is built from a list of measured and predicted phases of these elements, in the same method. Most of those were relaxed by a learned potential and then loosely by DFT, which in a few left the potential's cell as it was.", "The formation energy is relative to bcc Na, rhombohedral Sm and trigonal Te.", "Sm is calculated as trivalent, with its 4f electrons held in the core, so their moment and levels are left out. Its PAW file is pslibrary's, regenerated with an added f projector that was set by agreement with VASP.", "Holding 4f in the core leaves false steps in formation energy from one lanthanide to the next. The energy above the hull mostly cancels these steps. A frozen 4f shell overstates the lanthanides' contraction. In our r²SCAN tests against measured cells, insulators' volumes were typically 2% too large with Pr or Nd and 1 to 2% too small with Dy to Tm, against 0.5% too large with Y, La or Lu. Sm's empty 4f level may really lie below the conduction band, and narrow the gap.", "The gap in r²SCAN+rVV10 is typically 20 to 30% too narrow, by our tests.", "With spin–orbit coupling a gap in r²SCAN+rVV10 is usually too narrow, so it needn't be nearer the real one than the gap without.", "Its values with spin–orbit coupling are our DFT code's without it, plus the changes that VASP finds in r²SCAN, since our DFT code can't add it with our PAW files that hold 4f electrons in the core."], "caution": "Some of these results are doubtful; see the notes after them.", "values": {"formation_energy_eV_per_atom": -1.58, "energy_above_hull_meV_per_atom": 0, "band_gap_eV": 1.38, "gap_is_direct": false, "least_direct_gap_eV": 2.4, "density_g_per_cm3": 5.54, "volume_Å3_per_atom": 32.1, "magnetic_order_without_4f_moments": "none", "formation_energy_with_spin_orbit_eV_per_atom": -1.566, "band_gap_with_spin_orbit_eV": 1.08, "least_direct_gap_with_spin_orbit_eV": 2.08, "dimensions_of_bonding": 3, "is_polar": false, "nearest_neighbours_Å": {"Sm–Te": 3.14, "Na–Te": 3.22}, "neighbours": {"Na": "6 Te at 3.22 Å [NaTe₆ octahedron]", "Sm": "6 Te at 3.14 Å [SmTe₆ octahedron]", "Te": "3 Sm at 3.14 Å and 3 Na at 3.22 Å"}, "lowest_mixture_of_other_formulas": [{"formula": "Sm2Te3", "space_group": "Pnma", "share_of_atoms": 0.625, "formation_energy_eV_per_atom": -1.72, "structure_is_from": "the Materials Project"}, {"formula": "Na2Te", "space_group": "Fm-3m", "share_of_atoms": 0.375, "formation_energy_eV_per_atom": -1.104, "structure_is_from": "the Materials Project"}], "energy_above_that_mixture_meV_per_atom": -92}, "structure": {"cell": {"a": 4.469, "c": 22.27}, "sites": [["Na", "3a", 0, 0, 0], ["Sm", "3b", 0, 0, 0.5], ["Te", "6c", 0, 0, 0.2467]], "relaxed_in": "r²SCAN+rVV10", "before_relaxation": {"source": "a calculated one from the Materials Project", "space_group": "R-3m", "cell": {"a": 4.494, "c": 22.492}, "sites": [["Na", "3a", 0, 0, 0], ["Sm", "3b", 0, 0, 0.5], ["Te", "6c", 0, 0, 0.2461]]}}, "notes_on_the_results": {"notes": ["Through its 6 Te, Na shares edges with 6 Na and 6 Sm, and corners with 6 Sm. Through its 6 Te, Sm shares edges with 6 Na and 6 Sm, and corners with 6 Na.", "Another structure of this formula, one built by analogy with a form of NaPrTe₂, in space group Fd-3m, lies 1 meV per atom above the crystal, which counts as a tie, and has nearly the same volume.", "The relaxed crystal is itself among the listed phases, one from the Materials Project, and the Materials Project or the COD lists a sample in its space group.", "No moments survive from a start with parallel spins.", "The band gap is indirect, from Γ to the zone-boundary point k = (0, 0.5, 1). The least direct gap lies at the zone-boundary point k = (0, 0.5, 1). Here k is in the reciprocal axes of the conventional cell.", "In VASP's r²SCAN, the gap with spin–orbit coupling is 1.11 eV, against 1.41 eV without it. Its band edges weren't searched for again with spin–orbit coupling, so its gap with that may be too wide."]}, "run_times": {"relaxation_and_ground_state": ["Our DFT code, r²SCAN+rVV10 single point, 2 runs (4 atoms): 7 s (75 k-points, spin-polarised) and 7 s (338 k-points) on 4 vCPUs (AMD EPYC).", "Our DFT code, r²SCAN+rVV10 relaxation (4 atoms, 75 k-points, 6 steps): 8 s on 4 vCPUs (AMD EPYC).", "Our DFT code, r²SCAN+rVV10 single point with band energies, 2 runs (4 atoms, 75 k-points): 6 s (bands at 69 k-points) and 6 s (bands at 9 k-points) on 4 vCPUs (AMD EPYC)."]}}